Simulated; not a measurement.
{"formula": "Ba4CdRu3O12", "space_group": "C2/m", "property": "magnetocrystalline anisotropy and orbital moments", "method": {"name": "r²SCAN with spin–orbit coupling, in the projected form, by second variation, without the spins' canting", "program": "dft", "known_error": "Our tests hardly cover such a crystal, and so don't give its error. r²SCAN has no unique form for spins that can tilt. On 60 random magnets with small cells, in the DFT code but with older PAW data and coarser k-meshes, the spin–orbit part in its multicollinear form, which we trust less, differed from the projected form's by a median of 21%, and had the other sign for 6."}, "notes": ["These values belong to the calculated collinear order, which may well not be the real one, and another order would have others.", "With 4d and 5d ions we have set three insulators against measurements, whose sizes are uncertain by a factor of two or three. For SrRu₂O₆ and NaOsO₃ r²SCAN gave the measured easy axis, but a smaller size, by up to about five times, or fifteen with canting left out. For (NH₄)₂ReF₆, with rubidium standing in for its ammonium, it gave about twice the size that a powder's susceptibility suggests, and the other sign.", "The anisotropy is for 0 K, and includes the dipolar energy. We haven't tested the orbital moments against measurements.", "The remaining notes are on the crystal's structure and ground state.", "r²SCAN can choose the wrong magnetic order, or give one to a crystal that really has none."], "caution": "Some of these results are doubtful; see the notes after them.", "values": {"anisotropy_constant_MJ_per_m3": 0.047, "anisotropy_energy_meV_per_magnetic_atom": 0.029, "hard_axis": "[0.27 0 1]", "direction_is_clear_of_the_known_error": false, "spin_magnetisation_T": 0.08, "orbital_moments_μB": {"spins along [1 0 0.11]": {"Ru1": 0.029, "Ru2": -0.007, "O1": 0.003, "O2": 0.005, "O3": 0.006, "O4": 0.004}, "spins along b": {"Ru1": 0.027, "Ru2": -0.006, "O1": 0.008, "O2": 0.003, "O3": 0.004, "O4": 0.005}}}, "structure": {"cell": {"a": 10.226, "b": 5.876, "c": 10.41, "beta": 111.33}, "sites": [["Ba", "4i", 0.1295, 0, 0.3852], ["Ba", "4i", 0.2809, 0, 0.86], ["Cd", "2a", 0, 0, 0], ["Ru", "2d", 0, 0.5, 0.5], ["Ru", "4i", 0.4236, 0, 0.236], ["O", "4i", 0.2359, 0, 0.1111], ["O", "4i", 0.3782, 0, 0.6103], ["O", "8j", 0.0183, 0.2624, 0.8534], ["O", "8j", 0.1169, 0.2695, 0.6324]], "relaxed_in": "r²SCAN", "starting_structure": "a guess, made by putting other elements into another crystal's structure, and relaxing or resizing it with learned potentials"}, "ground_state": {"method": "r²SCAN", "program": "dft", "energy_above_hull_meV_per_atom": 10, "magnetic_order": "ferrimagnetic", "kind_of_order_is_decided_in_this_method": false}, "notes_on_the_results": {"notes": ["In the calculated order, spins are opposed in half of the Ru1–Ru2 pairs at 2.57 Å. An element's sites are numbered as they come in the structure. The real crystal's pattern can be another.", "These values may be far off, even in sign, since it is an insulator whose Ru has a d orbital of the minority spin that is 71% full.", "Spin–orbit coupling is added to the collinear state by second variation. In r²SCAN the spin moments within atomic spheres are Ru1 1.20; Ru2 ±1.34; O1 0.17 and −0.20; O2 0.12 and 0.06; O3 ±0.17; O4 0.11 and 0.04 μB. Without spin–orbit coupling, and on a rough k-mesh, the gap is about 0.7 eV.", "The easiest direction comes out as [1 0 0.11]. Spins along b cost 0.029 meV per magnetic atom more, and along [0.27 0 1], the hardest, 1.414. The barrier between the first two is K = 0.047 MJ/m³. K is less than semilocal functionals usually miss by in an insulator, so which direction is easier isn't settled.", "In meV per magnetic atom, the energy along b less that along [1 0 0.11] is made of +0.0286 from spin–orbit coupling in second variation and +0.0001 from the dipolar fields between the atoms (without a sample's shape). Half the change in each element's spin–orbit energy is Ba −0.0046, Cd −0.0039, Ru +0.0395, O −0.0029. That splits what two elements cause together equally between them, and would add up to the first part if second order were exact.", "Orbital moments are means over a site's atoms, projected on orthogonalised (Löwdin) atomic orbitals, in second variation, and positive where parallel to the atom's spin.", "The anisotropy field 2|K|/M would be 1.49 T and the hardness 3.05, but no field, magnetic hardness or energy product is given as a value, since K's sign isn't settled.", "The dipolar part is summed over the spin density of the run without spin–orbit coupling. It leaves out each atom's field on itself, taking an atom to be all the points that lie nearest to it. With touching spheres as the atoms, it would be +0.0000 meV per magnetic atom, in place of +0.0001.", "In its projected form, r²SCAN sees the spin density only along the direction that is being tested, so a tilt of the spins away from that direction has no exchange field. Symmetry lets the spins cant when they lie along some of these directions. The projected form leaves out the energy of that canting, which can exceed the whole anisotropy, and reverse its sign. Second variation in the multicollinear form, which includes canting but can also give an ion a false anisotropy, above all one of spin ½, would make the whole energy along b less that along [1 0 0.11] +0.0239 meV per magnetic atom, in place of +0.0287.", "The finest k-mesh has 512 points, with a smearing of 0.05 eV. The directions are compared by their free energies at that smearing. The PAW data and the cutoff, of 594 eV, are the defaults of the DFT code.", "The remaining notes are on the crystal's structure and ground state.", "The magnetic order is undecided, since most of the net moment is that of Ru spins, alone or in chains or layers, on which the other spins' couplings largely cancel, and no order was obtained that differs only in that these alternate.", "In its magnetic order, a distortion shifts atoms by up to 0.03 Å, which is averaged out in the structure that is given.", "Without a U, the gap in r²SCAN of a compound with moments on an open d shell can be several times too narrow.", "The ground state leaves out spin–orbit coupling, which is strong on Ru, and can change or remove the moments, and with them the order and any gap."]}, "run_times": {"this_property": ["r²SCAN single point (20 atoms, 64 k-points, spin-polarised): 32 s on 8 vCPUs (Intel Xeon).", "NumPy and SciPy, dipolar sum over the spin density: 11 s on 8 vCPUs (Intel Xeon).", "r²SCAN single point with force-theorem magnetic anisotropy, continued from the converged state, 3 runs (20 atoms, 64 k-points, spin-polarised): from 91 s to 7.6 min (512-point k-mesh for the non-self-consistent bands) on 8 vCPUs (Intel Xeon), summing to 15 min.", "Together these used 2.1 vCPU-hours."]}}